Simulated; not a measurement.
{"film": "amorphous SiO₂ of low density", "guest": "Al", "charge": "0", "method": "Plane-wave PAW DFT in our DFT code, at Γ, in fixed periodic cells with one added atom of the guest. Many starts were proposed by a learned potential, and r²SCAN found every structure here, with a cutoff of 330 eV, coarse grids and a held total spin. Energies are single points at those structures, with a free spin and the program's search for lower electronic states, in r²SCAN, r²SCAN+rVV10 and PBEsol at 570 eV, and in HSE06 and DD-PBE0 at 510 eV. (The cutoffs are smooth, and the program's warnings quote their upper ends, 10% higher.) Another method may prefer another site, spin or path than r²SCAN's. DD-PBE0 is PBE0 with 1/ε∞ of exact exchange, here 0.51. A full shell with a wide gap was tested for a magnetic state only in r²SCAN. There is no spin–orbit coupling, and no thermal or zero-point term. A cell's highest filled and lowest empty Kohn–Sham levels are given where they lie at the guest, shifted for its images, which can put them outside the gap.", "cells": "The film is modelled by 5 periodic cells, with no surface, which were chosen from 12 for a low energy and a wide gap. Each was built from chosen groups, with no dangling bond, by Wooten, Winer and Weaire's bond switching on our own rough springs, at a chosen 1.8 g/cm³, so its chemistry is assumed, and a deposited film has more defects. The learned potential PET-MAD-S 1.6 then relaxed each, with or without a brief anneal, and kept whichever of 60 or more local disturbances lowered it, and r²SCAN+rVV10 relaxed it to zero stress. This record uses 2 of them.", "check_against_measurements": "This film and charge haven't been checked. In the method's main check, which it missed, singly charged ions' barriers in SiO₂ and As₂Se₃ were about a quarter too low. Six looser comparisons were from 56% too low to 31% too high, and four disputed or doubtful measurements were missed by factors of 2 to 9.", "known_errors": "Cells' barriers scatter by a median 21% of their mean. A missed chain leaves a barrier too high, and a missed site too low. Searched twice as hard from another seed, 11 barriers under 2.8 eV moved by a mean of 7% (37% at worst). Higher ones are usually too high: 11 moved by a mean of 12% (39% at worst), mostly downwards. The RPA, at r²SCAN's structures, differed from 113 full shells' barriers by a mean of 4%, and VASP's r²SCAN from 14 barriers by 1%. In cells four times as large, 9 barriers at charge +1 moved by a mean of 1.4%, and 3 other saddles weren't found again. Real films have rarer and deeper traps, and other defects, than a few small cells do.", "film_alone": {"atoms_in_a_cell": {"Si": 36, "O": 72}, "density_g_per_cm3": 1.97, "r²SCAN_permittivity_at_Γ_as_a_median_of_three_cells": {"static": 3.31, "optical": 1.98}, "gap_at_Γ_eV": {"r²SCAN": 6.48, "r²SCAN+rVV10": 6.36, "PBEsol": 5.73, "HSE06": 7.53, "DD-PBE0": 10.99}}, "definitions": "A cell's barrier is the highest top on the lowest chain of hops found that takes the guest from its lowest site to a site at least 10 Å away, and counts from the lowest site. The search, in r²SCAN, pulled the guest from the low sites in many directions, ran elastic bands between some of them, converged the saddles that mattered, and relaxed to both sides of each. The other methods were run only at the first site and r²SCAN's one or two highest tops, so they can miss their own highest. It's that atom's own barrier, with no field and no other defect. The charge is the whole cell's, and the barrier has no correction for its images. The film's strain energy is that of its atoms as they stand, with the guest taken away, over the untouched film. Its lasting change compares the last site with the first, each emptied and relaxed. Two of the film's atoms count as bonded up to 0.33 Å over their covalent radii's sum, unless both are Si, Ge, B or P and they share two or more N, O or C neighbours. A bond is listed as broken or made only if their distance also changes by over 0.5 Å, and a metal's contacts with metals, Si or Ge aren't listed.", "this_charge's_mean_energy_over_the_stablest_at_mid-gap_eV": {"r²SCAN": 0.77, "HSE06": 1.13}, "mean_barrier_eV": {"r²SCAN": 1.98, "r²SCAN+rVV10": 1.95, "PBEsol": 1.62, "HSE06": 1.99, "DD-PBE0": 2.28}, "methods_spread_percent_of_r²SCAN's": 33, "methods_agree_on_the_cells'_order": false, "rates": {"about": "log₁₀ of the rate a second of such a move, from each method's mean barrier, with an assumed prefactor of 10¹³ a second, no field, and the film and the charge unchanged. An error of 0.2 eV is 1.5 powers of ten at 400 °C.", "100 °C": {"r²SCAN": -13.7, "r²SCAN+rVV10": -13.3, "PBEsol": -8.9, "HSE06": -13.9, "DD-PBE0": -17.8, "r²SCAN's_slowest_and_fastest_cells": [-14.2, -13.3]}, "400 °C": {"r²SCAN": -1.8, "r²SCAN+rVV10": -1.6, "PBEsol": 0.9, "HSE06": -1.9, "DD-PBE0": -4.1, "r²SCAN's_slowest_and_fastest_cells": [-2.1, -1.6]}}, "by_cell": {"cell 1": {"search": "302 pulls and 46 bands met 98 sites and 11 converged saddles, in 9,916 force calls, of which the last 3,908 gained little or nothing.", "barrier_eV": {"r²SCAN": 2.02, "r²SCAN+rVV10": 2.01, "PBEsol": 1.71, "HSE06": 2.02, "DD-PBE0": 2.21}, "r²SCAN": {"lowest_site": {"film's_bonds_changed": {"broken": {"Si–O": 2}}, "neighbours_Å": "O 1.70, O 1.71, O 1.81, O 1.83", "guest's_Bader_charge_e": 2.6, "cell's_moment_μB": 1.0, "guest's_Hirshfeld_moment_μB": 0.02, "highest_filled_level": {"over_the_film's_valence_edge_eV": 4.46, "share_on_the_guest": 0.0}, "film's_strain_energy_eV": 11.6, "atoms_within_3.6_Å_of_the_guest_xyz": "O -1.29 1.09 -0.22; O -0.44 -1.65 0.07; O 1.49 0.27 -0.99; O 0.91 1.06 1.18; Si 2.34 1.61 0.16; O -0.63 0.16 2.86; Si 0.14 1.55 2.54; Si -2.27 1.49 -1.40; Si 2.31 -0.39 -2.25; Si -0.99 -3.05 -0.49; O -1.61 0.97 -2.79; O -0.40 -1.35 -3.19"}, "highest_top": {"distance_from_the_lowest_site_Å": 1.2, "film's_bonds_changed_since_then": {"made": {"Si–O": 1}}, "neighbours_Å": "O 1.69, O 1.99, Si 2.35", "guest's_Bader_charge_e": 1.69, "cell's_moment_μB": 1.0, "guest's_Hirshfeld_moment_μB": 0.54, "highest_filled_level": {"over_the_film's_valence_edge_eV": 5.05, "share_on_the_guest": 0.5}, "film's_strain_energy_eV": 6.46, "atoms_within_3.6_Å_of_the_guest_xyz": "O -1.14 -1.18 -0.42; O -0.54 0.95 1.67; Si 0.73 1.98 -1.02; O -0.88 2.56 -1.18; O 1.08 2.75 0.41; Si -1.10 -2.51 -1.30; Si 0.19 2.53 1.73; Si -1.89 0.40 2.54; O 2.18 1.65 -1.74; O -3.10 0.51 1.49; O 0.12 -2.53 -2.39"}, "hops": [{"top_eV": 1.6, "neighbours_at_the_top_Å": "O 1.71, O 1.78, O 1.97, O 2.26", "next_site_eV": 0.59, "neighbours_there_Å": "O 1.74, O 1.88, O 1.90", "guest_moves_Å": 1.3, "film's_largest_move_Å": 1.7}, {"top_eV": 1.54, "neighbours_at_the_top_Å": "O 1.74, O 2.17", "next_site_eV": 1.28, "neighbours_there_Å": "O 1.75", "guest_moves_Å": 1.3, "film's_largest_move_Å": 0.6}, {"top_eV": 2.02, "top_is": "the highest point of a pull or a band, as no saddle converged", "neighbours_at_the_top_Å": "O 1.69, O 1.99, Si 2.35", "next_site_eV": 0.41, "neighbours_there_Å": "O 1.73, O 2.13, Si 2.42", "guest_moves_Å": 0.9, "film's_largest_move_Å": 0.8}, {"top_eV": 1.9, "neighbours_at_the_top_Å": "O 2.45", "next_site_eV": 1.71, "neighbours_there_Å": "none (the nearest is O at 3.19)", "guest_moves_Å": 9.0, "film's_largest_move_Å": 1.0, "lesser_sites_passed": 4}], "film's_bonds_changed_at_the_end": {"made": {"Si–O": 2}}, "lasting_change_in_the_film_eV": 0.0}}, "cell 2": {"search": "10 paths that a learned potential proposed, 320 pulls and 30 bands met 204 sites and 51 converged saddles, in 16,553 force calls, of which the last 4,249 gained little or nothing.", "barrier_eV": {"r²SCAN": 1.95, "r²SCAN+rVV10": 1.9, "PBEsol": 1.54, "HSE06": 1.96, "DD-PBE0": 2.36}, "r²SCAN": {"lowest_site": {"film's_bonds_changed": {"broken": {"Si–O": 2}}, "neighbours_Å": "O 1.69, O 1.70, O 1.81, O 1.86", "guest's_Bader_charge_e": 2.59, "cell's_moment_μB": 1.0, "guest's_Hirshfeld_moment_μB": 0.02, "highest_filled_level": {"over_the_film's_valence_edge_eV": 4.28, "share_on_the_guest": 0.0}, "film's_strain_energy_eV": 11.71, "atoms_within_3.6_Å_of_the_guest_xyz": "O 0.01 1.47 -0.84; O 0.48 0.22 1.62; O -1.58 -0.84 -0.31; O 0.64 -1.19 -1.28; Si -1.16 -1.54 -2.02; Si 1.09 1.98 -1.89; Si -2.71 -1.25 0.78; Si 1.82 -0.89 -2.42; O -1.98 -1.22 2.21; O 2.02 0.72 -2.41; Si 0.50 0.09 3.21"}, "highest_top": {"distance_from_the_lowest_site_Å": 3.0, "film's_bonds_changed_since_then": {"made": {"Si–O": 2}}, "neighbours_Å": "O 2.04", "guest's_Bader_charge_e": 0.71, "cell's_moment_μB": 1.0, "guest's_Hirshfeld_moment_μB": 0.31, "film's_strain_energy_eV": 1.19, "atoms_within_3.6_Å_of_the_guest_xyz": "O 0.79 -1.88 -0.06; O 0.60 -1.27 -2.50; Si 0.99 -2.19 1.58; O 2.27 1.84 -0.45; Si 0.60 -2.71 -1.71; O -0.39 -2.14 2.46; O 2.15 -1.42 2.44"}, "hops": [{"top_eV": 1.03, "neighbours_at_the_top_Å": "O 1.67, O 1.69, O 1.81", "next_site_eV": 0.36, "neighbours_there_Å": "O 1.72, O 1.81, O 1.94", "guest_moves_Å": 1.5, "film's_largest_move_Å": 1.0}, {"top_eV": 1.22, "top_is": "the highest point of a pull or a band, as no saddle converged", "neighbours_at_the_top_Å": "O 1.76, O 2.26", "next_site_eV": 1.0, "neighbours_there_Å": "O 1.74", "guest_moves_Å": 1.4, "film's_largest_move_Å": 0.7, "lesser_sites_passed": 1}, {"top_eV": 1.24, "top_is": "the highest point of a pull or a band, as no saddle converged", "neighbours_at_the_top_Å": "O 1.79", "next_site_eV": 0.91, "neighbours_there_Å": "O 1.75", "guest_moves_Å": 0.2, "film's_largest_move_Å": 1.4}, {"top_eV": 1.95, "neighbours_at_the_top_Å": "O 2.04", "next_site_eV": 1.26, "neighbours_there_Å": "none (the nearest is O at 2.86)", "guest_moves_Å": 2.3, "film's_largest_move_Å": 1.3, "lesser_sites_passed": 1}, {"top_eV": 1.48, "neighbours_at_the_top_Å": "none (the nearest is O at 2.86)", "next_site_eV": 1.26, "neighbours_there_Å": "none (the nearest is O at 2.86)", "guest_moves_Å": 12.5, "film's_largest_move_Å": 0.0, "lesser_sites_passed": 5}], "film's_bonds_changed_at_the_end": {"made": {"Si–O": 2}}, "lasting_change_in_the_film_eV": 0.0}}}, "doubts": ["Some of these results are doubtful; see the notes after them."], "notes_on_the_results": {"doubts": ["The highest top in cell 1 is the highest point of a pull or a band, as no saddle converged, so it's rough, and more often too high than too low."]}, "run_times": ["further relaxations at one charge, in r²SCAN at the searches' cutoff, in our DFT code, 2 runs (109 atoms): 93 to 111 s each on one H200.", "a stretch of the search for hops, in r²SCAN at the searches' cutoff, in our DFT code, 3 runs (109 atoms): 971 to 2,603 s each on one H200.", "bands that could complete a lower chain, in r²SCAN at the searches' cutoff, in our DFT code, 3 runs (109 atoms): 111 to 143 s each on one H100.", "a stretch of the search for hops, in r²SCAN at the searches' cutoff, in our DFT code (109 atoms): 1,158 s on one H100.", "single points in r²SCAN, with the search for lower states, in our DFT code, 6 runs (108 to 109 atoms): 222 to 753 s each on 8 vCPUs (AMD EPYC, AMD EPYC 9755, Intel Xeon).", "single points in r²SCAN, then r²SCAN+rVV10, then PBEsol, with the search for lower states, in our DFT code, 5 runs (109 atoms): 177 to 250 s each on 8 vCPUs (AMD EPYC, AMD EPYC 9755, Intel Xeon).", "single points in HSE06, then DD-PBE0, with the search for lower states, in our DFT code, 3 runs (109 atoms): 27 to 34 s each on one H200.", "single points in HSE06, then DD-PBE0, with the search for lower states, in our DFT code, 2 runs (109 atoms): 24 to 28 s each on one H100.", "relaxations of the film with the guest taken out, in r²SCAN at the searches' cutoff, in our DFT code, 2 runs (108 atoms): 241 to 249 s each on 4 vCPUs (AMD EPYC).", "searches for saddles and their ends with a learned potential, and not DFT, 2 runs (109 atoms): 804 to 935 s each on one shared H100.", "saddles from proposed paths, in r²SCAN at the searches' cutoff, in our DFT code (109 atoms): 385 s on one H200."]}